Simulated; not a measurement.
{"formula": "CdCr2S4", "space_group": "Fd-3m", "property": "dielectric response", "method": {"name": "r²SCAN finite displacements for the vibrations and the Born charges, by forces and Berry phases, and HSE06 perturbation theory for the electronic permittivity, at 0 K, in its magnetic order", "program": "dft", "known_error": "In our tests of this method on magnetic insulators in which HSE06 gave a value, most of them with a U, the electronic permittivity was typically 5% from the measured one (12 crystals, whose mean errors reached 10%), and the static one typically 7% (15, many measured at room temperature, whose mean errors reached 21%)."}, "notes": ["Perturbation theory here doesn't take r²SCAN with spin, so the electronic permittivity is HSE06's, on the same structure.", "The indices and the reflectance, at normal incidence, hold well below the gap and above the vibrations, and the polarisability is by Clausius and Mossotti's relation.", "Tensors have x along a and y in the plane of a and b, and a Born tensor is that of the atom at its site's listed position, with a row for each direction of the field.", "The listed frequencies are harmonic, at Γ and transverse, with each degenerate set given once. Stability away from Γ wasn't calculated.", "The remaining notes are on the crystal's structure and ground state.", "r²SCAN can choose the wrong magnetic order, or give one to a crystal that really has none."], "caution": "Some of these results are doubtful; see the notes after them.", "values": {"static_permittivity": 10.3, "electronic_permittivity": 7.3, "ionic_permittivity": 3.01, "refractive_index": 2.7, "principal_refractive_indices": [2.701, 2.701, 2.701], "birefringence": 0.0, "reflectance_below_the_gap": 0.211, "electronic_polarisability_Å3_per_formula_unit": 22.0, "static_permittivity_tensor": [[10.3, 0, 0], [0, 10.3, 0], [0, 0, 10.3]], "electronic_permittivity_tensor": [[7.3, 0, 0], [0, 7.3, 0], [0, 0, 7.3]], "born_charges_e": [{"site": "Cd", "mean": 2.29}, {"site": "Cr", "mean": 2.28, "tensor": [[2.28, 0.8, 0.8], [0.8, 2.28, 0.8], [0.8, 0.8, 2.28]]}, {"site": "S", "mean": -1.72, "tensor": [[-1.72, 0.05, 0.05], [0.05, -1.72, 0.05], [0.05, 0.05, -1.72]]}], "infrared_active_frequencies_cm-1": [103, 246, 312, 367], "permittivity_that_each_adds": [0.66, 0.21, 1.77, 0.36], "other_optical_frequencies_cm-1": [96, 131, 207, 231, 251, 274, 292, 294, 304, 341, 376, 387], "highest_polar_longitudinal_frequency_cm-1": 384}, "measured": ["The measured highest Raman-active phonon that isn't an LO mode is 396 cm⁻¹, the Raman-active A1g mode, by Raman scattering, on a single crystal (Gnezdilov et al., arXiv:cond-mat/0702362, 2007).", "The measured electronic permittivity is about 7, at room temperature, by far-infrared reflectivity, on a single crystal (Rudolf et al., arXiv:0707.3776, 2007).", "A measured frequency includes anharmonicity, which a harmonic one leaves out, and a mode that the measurement doesn't see can lie higher.", "Measured: electronic permittivity 6.9 (295 K, far-infrared spectra).", "Measured: electronic permittivity 7 (normal cubic spinel, single crystal, 300 K, far-infrared reflectivity fit).", "Measured: highest zone-centre phonon 396 cm⁻¹ (cubic spinel, single crystal, Raman scattering).", "Measured: refractive index 3.57 (polycrystal, at 633 nm, hot-pressed).", "Measured: refractive index 2.84 (polycrystal, at 10000 nm, hot-pressed).", "Measured: refractive index 2.84 (spinel, at 10000 nm, 298 K, ellipsometry).", "Measured: static permittivity 9.79 (spinel, 300 K)."], "structure": {"origin_choice": 2, "cell": {"a": 10.284}, "sites": [["Cd", "8a", 0.125, 0.125, 0.125], ["Cr", "16d", 0.5, 0.5, 0.5], ["S", "32e", 0.2652, 0.2652, 0.2652]], "relaxed_in": "r²SCAN", "starting_structure": "a measured one from the Crystallography Open Database"}, "ground_state": {"method": "r²SCAN", "program": "dft", "energy_above_hull_meV_per_atom": 0, "magnetic_order": "ferromagnetic"}, "notes_on_the_results": {"notes": ["Of the 3.01 that the ions add to the mean permittivity, 1.77 comes from the vibration at 312 cm⁻¹ (kinetic energy 51% Cr and 49% S), 0.66 from that at 103 cm⁻¹ (53% Cd, 24% S and 23% Cr) and 0.36 from that at 367 cm⁻¹ (66% S and 33% Cr). The polar vibrations' mean frequency, weighted by what each adds and taken over inverse squares, is 185 cm⁻¹.", "The lowest optical vibration's kinetic energy is 92% Cd, and the highest one's 100% S.", "Where the gap without exact exchange is narrow or closed, as it is here, HSE06's electronic permittivity can be far off.", "The structure's symmetry forbids piezoelectricity.", "For comparison, the crystal was relaxed again and calculated wholly in PBEsol, with a U of 2.8 eV on Cr. Its volume there is 1.6% smaller. Its gap on the k-mesh is then 1.04 eV. That gives a mean electronic permittivity of 9.33 and a static one of 11.6, with the lowest vibration at 95 cm⁻¹. That relaxation, and any run in PBEsol with phonons or Berry phases, count in this record's times, but not in its values.", "The remaining notes are on the crystal's structure and ground state.", "The gap depends on the magnetic order: on the k-points of the final runs in r²SCAN, an order with opposed spins at +12.9 meV per Cr has a gap about 0.5 eV wider than the given order's.", "Without a U, the gap in r²SCAN of a compound with moments on an open d shell can be several times too narrow."]}, "run_times": {"this_property": ["r²SCAN finite-difference Γ-point phonons with their ground state (14 atoms, 5×5×5 k-mesh, spin-polarised): 1.7 min on 16 vCPUs (Intel Xeon).", "r²SCAN single point with Berry-phase polarisation, 2 runs (14 atoms, 5×5×5 k-mesh, spin-polarised): 9 to 25 s each on 4 vCPUs (Intel Xeon).", "r²SCAN single point with Berry-phase polarisation, 3 runs (14 atoms, 5×5×5 k-mesh, spin-polarised): 27 to 30 s each on 16 vCPUs (Intel Xeon), summing to 85 s.", "HSE06 single point (14 atoms, 3×3×3 k-mesh, spin-polarised): 32 s on 16 vCPUs (Intel Xeon).", "HSE06 DFPT permittivity and Born charges with their ground state (14 atoms, 3×3×3 k-mesh, further k-points of its own for the field's response, spin-polarised): 4.8 min on 32 vCPUs (Intel Xeon).", "PBEsol+U single point, 2 runs (14 atoms, spin-polarised): 7 s (4×4×4 k-mesh) and 12 s (5×5×5 k-mesh) on 4 vCPUs (AMD EPYC).", "PBEsol+U relaxation (14 atoms, 4×4×4 k-mesh, spin-polarised, 5 steps): 17 s on 4 vCPUs (AMD EPYC).", "PBEsol+U single point with band energies, 3 runs (14 atoms, 5×5×5 k-mesh, spin-polarised): from 14 s (bands at 11 k-points) to 18 s (bands at 21 k-points) on 4 vCPUs (AMD EPYC), summing to 47 s.", "PBEsol+U DFPT Γ-point phonons, permittivity and Born charges with their ground state (14 atoms, 5×5×5 k-mesh, further k-points of its own for the field's response, spin-polarised): 53 s on 16 vCPUs (AMD EPYC).", "Together these used 3.9 vCPU-hours."]}}